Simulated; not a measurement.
{"formula": "Ti12Sn3Sb", "space_group": "Pmmm", "property": "Bader charges", "method": {"name": "r²SCAN, with Bader's analysis of the density", "program": "our DFT code", "known_error": "In our tests on over 100 crystals, our DFT code's and VASP's mean charges of an element differed by 0.01 e in the median, and by about 0.3 e at most, in perchlorates, where our DFT code's match a calculation with all the electrons."}, "notes": ["A Bader charge is not an oxidation state: in a salt it's usually smaller, and in an alloy it also counts how the atoms share the space.", "Our own script averages the atoms' charges, and gives any maximum of the density on a bond between two like atoms of a non-metal or metalloid to those atoms.", "Electrons between the atoms, as in an electride, count as an atom's unless the density has a maximum there.", "The values leave out spin–orbit coupling.", "The remaining notes are on the crystal's structure and ground state.", "r²SCAN can give a metal moments that are too large, or that the real one lacks, and can choose the wrong order."], "structure": {"cell": {"a": 5.261, "b": 5.26, "c": 10.522}, "sites": [["Ti", "2i", 0.2502, 0, 0], ["Ti", "2j", 0.2481, 0, 0.5], ["Ti", "2r", 0, 0.5, 0.1253], ["Ti", "2r", 0, 0.5, 0.3751], ["Ti", "4v", 0.5, 0.2494, 0.2502], ["Sn", "1f", 0.5, 0.5, 0], ["Sn", "2q", 0, 0, 0.2501], ["Sb", "1h", 0.5, 0.5, 0.5]], "relaxed_in": "r²SCAN", "starting_structure": "a calculated one from the Alexandria database"}, "values": {"mean_charges_e": {"Ti": 0.6, "Sn": -1.8, "Sb": -1.81}, "mean_basin_volumes_Å3": {"Ti": 14.6, "Sn": 28.8, "Sb": 29.4}}, "ground_state": {"method": "r²SCAN", "program": "our DFT code", "energy_above_hull_meV_per_atom": 2, "magnetic_order": "ferromagnetic"}, "run_times": {"this_property": ["Our DFT code, r²SCAN single point with Bader charges (16 atoms, 320 k-points, spin-polarised): 8.2 min on 16 vCPUs (AMD EPYC)."]}}